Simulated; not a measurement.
{"step": "HfH(cyclo[CCHCHCHCH])(NH)* → HfH(NH)* + cyclo[CCHCHCHCH]*", "face": "HfN(100)", "about": "Part of a network of reactions for the thermal atomic layer deposition of HfN on itself. The slab was cut from the crystal at rev-vdW-DF2's lattice (a = 4.529 Å), and is 6.9 Å thick, with its lowest 50% of atoms held and Hf and N outermost. In rev-vdW-DF2 it had the lowest surface energy of 6 endings with the film's own formula, of 6 low-index faces that aren't polar, each in its smallest cell. In rev-vdW-DF2's tests of this slab with Cl, CO and an adatom, a finer k-mesh than the energies' moved an energy of adsorption by up to 0.02 eV (1.1%), a wider cell (where the site was the same) by 0.01 eV (0.6%), and more held layers by 0.07 eV (3.0%), where the percentages are of those energies' mean size. Its low work function can bring the program's warning of density in the vacuum, but 7.5 Å more vacuum moved the energies of NH₃, NH₂ and Br by at most 0.001 eV (0.1% of their binding). Vibrations are taken on a rigid slab, so by the reduced mass the stretch of a bond to one of its N, other than H's, can be a quarter or more too low.", "method": "Plane-wave PAW DFT in our DFT code. rev-vdW-DF2 made the structures and vibrations, from starts that learned potentials proposed, and r²SCAN+rVV10, optB88-vdW and RPBE are single points on those structures. optB88-vdW is close kin to rev-vdW-DF2, so their agreement shows little, and RPBE has no dispersion, so it binds large fragments too weakly. A star marks what is adsorbed. Each fragment is alone in its cell on a clean face, where a film that grows is crowded and rough. Energies are electronic, with no zero-point energy unless they say so. The slab is Hf40N40, with its lowest 40 atoms held, in a cell of 1.03 nm² by 25 Å, with a dipole correction. Its k-mesh is 2×2 shifted for structures and 3×3 for energies, which are extrapolated from a Gaussian smearing of 0.2 eV. Each energy had a search for lower electronic states. rev-vdW-DF2's also tested for a magnet, and the other methods have spin only where it found one. Wavenumbers are with the slab held still, so by the reduced mass the stretch of a bond to one of its atoms is too low, by up to about half where that atom is much the lighter. Reactants and products are each at their lowest found, and apart, from runs that aren't among those timed here. Atoms count as bonded within 1.22 times the sum of their covalent radii plus 0.1 Å, and hollows of different stacking aren't told apart.", "search": "The learned potential PET-MAD began 32 scans, and refined the lowest, which it also tried at 24 other places. Another learned potential climbed from 32 copies of the lowest tops. DFT tried 2 of the lowest paths, and a lower one may exist. Moves between sites and conformers are taken to be faster than the step. One calculator jumped between all these structures, which is the likely cause of any warning on its trajectory's energy.", "known_errors": ["Against 15 barriers of small molecules on Ru, Rh, Ir and NiAl, derived from measurements (three are those of functionals that match molecular beams, one of them RPBE), the mean absolute error was 0.41 eV (46% of the mean size) in rev-vdW-DF2, 0.50 (55%) in r²SCAN+rVV10, 0.35 (39%) in optB88-vdW and 0.16 (18%) in RPBE. On average rev-vdW-DF2 put the 7 from the gas 0.56 eV (77%) too low, the 5 splittings on the surface 0.29 eV (31%) too low and the 3 recombinations 0.28 eV (22%) too high. In rev-vdW-DF2, 29 differences between them of over 0.2 eV (0.87 on average) were 58% off, and 86% had the right sign. So rev-vdW-DF2 missed our pass mark (0.2 eV and 25%, with differences under 50% off and 85% right in sign). RPBE met it. Trends between faces are barely tested. No measured case had a halogen, a precursor or a large ligand, or was on Mo or a silicide.", "In all 26 whole reactions that were checked against tabulated enthalpies (of metal halides, carbonyls and RuO₄), all four methods put the way from the gaseous precursor to the film too far uphill, by a mean 1.6 to 1.9 eV a molecule (47% to 57% of the mean size). Their spread doesn't show this error, and how it's shared among the steps is unknown.", "A random 162 steps were searched again on PET-MAD alone, about three times as hard and from another seed. In rev-vdW-DF2 its top was over 0.1 eV lower (about 14% of a typical barrier) in 24, and that much higher in 11. Only 10 of the lower ones were converged saddles that lead to the products, and those were at most 0.5 eV lower.", "As a test of the program alone, VASP made r²SCAN+rVV10 single points on the same structures for 1099 steps of smaller fragments without spin. Its barriers differed from our DFT code's by a mean 0.004 eV (0.6% of their mean size), and by at most 0.03."], "outcome": "The top is a saddle that was converged on DFT's forces, with a negative curvature along its mode. DFT relaxations from its two sides gave the structures before and after it. Those could stop at 0.05 eV/Å, so either may be a shelf and no true minimum.", "top_above_the_reactants_eV": {"rev-vdW-DF2": 2.27, "r²SCAN+rVV10": 2.19, "optB88-vdW": 2.16, "RPBE": 2.54, "range": "0.38 eV, 17% of their mean size (0.11 eV without RPBE)"}, "reaction_energy_eV": {"rev-vdW-DF2": 1.61, "r²SCAN+rVV10": 1.53, "optB88-vdW": 1.47, "RPBE": 1.8, "range": "0.33 eV, 21% of their mean size (0.14 eV without RPBE)", "signs": "agree"}, "rates": {"about": "By transition-state theory, at kT/h over the highest in free energy of the top and the two sides, with no tunnelling, diffusion or count of equivalent paths. Where two fragments meet, a constant is per site, and is to be multiplied by both coverages. The adsorbate's atoms vibrate harmonically on a rigid slab, with imaginary modes and those under 50 cm⁻¹ raised to that, which understates the entropy of what is loosely bound.", "°C": [200, 300, 400], "forward": {"rev-vdW-DF2_zero_point_change_to_the_top_eV": -0.13, "rev-vdW-DF2_prefactor_over_the_top_at_300_°C_per_s": "6.6e+12", "log10_rate_constant_per_s": {"rev-vdW-DF2": [-10.1, -6.0, -3.2], "r²SCAN+rVV10": [-9.2, -5.3, -2.5], "optB88-vdW": [-8.9, -5.0, -2.3], "RPBE": [-13.0, -8.4, -5.2], "range": [4.1, 3.4, 2.9], "range_without_RPBE": [1.2, 1.0, 0.9]}}, "backward": {"rev-vdW-DF2_zero_point_change_to_the_top_eV": -0.04, "rev-vdW-DF2_prefactor_over_the_top_at_300_°C_per_s": "2.2e+12", "log10_rate_constant_per_s": {"rev-vdW-DF2": [5.7, 6.9, 7.7], "r²SCAN+rVV10": [5.7, 6.9, 7.7], "optB88-vdW": [5.4, 6.6, 7.5], "RPBE": [4.8, 6.2, 7.1], "range": [0.9, 0.7, 0.6], "range_without_RPBE": [0.3, 0.3, 0.2]}}}, "in_rev-vdW-DF2": {"apart": {"HfH(cyclo[CCHCHCHCH])(NH)*": "Hf to 4 Hf and 1 N; C to 1 Hf; H to 1 Hf; N to 1 Hf", "HfH(NH)*": "Hf to 4 Hf and 1 N; H to 1 Hf; N to 1 Hf", "cyclo[CCHCHCHCH]*": "C to 1 Hf (×3)"}, "along_the_path": {"before": {"eV_against_the_top_on_the_structures_mesh": -0.05, "parting_Hf1–C3_Å": 2.57, "bonded": "Hf to 4 Hf and 1 N; C to 1 Hf (×2); H to 1 Hf; N to 1 Hf"}, "top": {"eV_against_the_top_on_the_structures_mesh": 0.0, "parting_Hf1–C3_Å": 2.94, "bonded": "Hf to 4 Hf and 1 N; C to 1 Hf (×3); H to 1 Hf; N to 1 Hf"}, "after": {"eV_against_the_top_on_the_structures_mesh": -0.48, "parting_Hf1–C3_Å": 3.85, "bonded": "Hf to 4 Hf and 1 N; C to 1 Hf (×3); H to 1 Hf; N to 1 Hf"}}, "at_the_top": {"bonds_to_the_slab_Å": {"Hf1–N(s)": [2.08], "Hf1–Hf(s)": [3.02, 3.04, 3.15, 3.28], "C2–Hf(s)": [2.31], "C3–Hf(s)": [2.53], "C9–Hf(s)": [2.8], "H11–Hf(s)": [2.05], "N12–Hf(s)": [2.16]}, "own_bonds_Å": {"C2–C3": 1.49, "C3–C5": 1.46, "C5–C7": 1.4, "C2–C9": 1.43, "C7–C9": 1.44, "Hf1–H11": 2.09, "Hf1–N12": 1.97}, "bader_charge_e": -1.49, "bader_charges_e": {"Hf1": 1.53, "C2": -0.43, "C3": -0.32, "C5": -0.14, "C7": -0.14, "C9": -0.19, "N12": -1.46}, "work_function_eV": {"clean": 2.87, "with_it": 3.42}, "d_band_centre_of_the_bonded_atoms_when_clean_eV": 1.44, "moment_of_the_cell_μB": 0.83, "largest_move_of_a_slab_atom_Å": 0.26, "wavenumbers_cm-1": "83i 77 94 107 110 149 161 177 255 333 380 420 520 559 574 619 642 680 711 728 802 819 838 925 981 1022 1039 1065 1109 1153 1162 1282 1333 1401 2721 2970 3068 3087 3429", "structure_Å": "Hf1 0.00 0.00 2.06; C2 -0.84 -4.09 2.12; C3 -1.19 -2.67 2.36; H4 -0.49 -2.09 3.02; C5 -2.63 -2.60 2.64; H6 -3.17 -1.72 2.97; C7 -3.14 -3.90 2.61; H8 -4.16 -4.18 2.88; C9 -2.06 -4.80 2.33; H10 -2.12 -5.90 2.39; H11 -1.84 1.00 2.02; N12 1.84 -0.68 2.22; H13 2.65 -0.85 2.83; Hf(s) -2.05 1.22 -0.01; Hf(s) 1.06 2.28 -0.05; Hf(s) 2.10 -0.86 0.07; Hf(s) -1.03 -1.93 -0.05; N(s) 0.02 0.17 -0.01; Hf(s) 0.02 -4.85 0.11; Hf(s) -3.00 -5.85 -0.09"}}, "run_times": ["a search for a fragment's poses with the learned potential PET-MAD (93 atoms): 514 s on 16 vCPUs (AMD EPYC).", "a search for a step's saddles with the learned potential PET-MAD (93 atoms): 1,871 s on 16 vCPUs (AMD EPYC).", "rev-vdW-DF2 search for a saddle and its ends in our DFT code, with the learned potential PET-MAD choosing the steps, 2 runs (93 atoms): 835 to 2,247 s each on 16 vCPUs (AMD EPYC, Intel Xeon).", "rev-vdW-DF2 relaxation of a slab in our DFT code (80 atoms): 41 s on 16 vCPUs (AMD EPYC).", "rev-vdW-DF2 single point on a slab in our DFT code, with a search for lower electronic states, 3 runs (80 to 93 atoms): 50 to 641 s each on 16 vCPUs (AMD EPYC, Intel Xeon).", "r²SCAN+rVV10 single point on a slab in our DFT code, with a search for lower electronic states, 2 runs (80 to 93 atoms): 185 to 1,305 s each on 16 vCPUs (AMD EPYC).", "optB88-vdW single point on a slab in our DFT code, with a search for lower electronic states, 2 runs (80 to 93 atoms): 68 to 686 s each on 16 vCPUs (AMD EPYC).", "RPBE single point on a slab in our DFT code, with a search for lower electronic states, 2 runs (80 to 93 atoms): 60 to 920 s each on 16 vCPUs (AMD EPYC, Intel Xeon).", "searches for saddles and their ends with a learned potential, and not DFT (93 atoms): 22 s on one shared H100.", "rev-vdW-DF2 force constants of an adsorbate by finite differences in our DFT code, 3 runs (93 atoms): 733 to 1,418 s each on 16 vCPUs (AMD EPYC)."]}